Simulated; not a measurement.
{"formula": "Hg2MnTa2Se6", "space_group": "C2/m", "property": "electric field gradients and quadrupole couplings", "method": {"name": "r²SCAN+rVV10", "program": "dft", "known_error": "These runs use the DFT code's usual PAW data, as the ground state did."}, "notes": ["The gradients are for atoms at rest. Vzz is the tensor's principal value of largest size. A coupling is the size of eQVzz/h, for the isotope's tabulated quadrupole moment Q (Stone, IAEA, INDC(NDS)-0833, 2021). A site's number counts its element's sites in the structure's order.", "Spin–orbit coupling is left out, which can move the gradients at and beside Hg and Ta. In our tests it moved some heavy elements' by next to nothing, and Bi's in Bi₂Se₃ by over half.", "We haven't compared a gradient at Hg with measurement, so the known error doesn't cover it.", "The gradients are those of the magnetic state, whose order, uneven filling of the orbitals or slight distortion can give a site a gradient or an asymmetry that the structure's symmetry forbids. Where it makes a site's atoms differ, the largest is given. An NQR line leaves out the hyperfine field of that order, which would split it.", "The remaining notes are on the crystal's structure and ground state.", "r²SCAN+rVV10 can give a metal moments that are too large, or that the real one lacks, and can choose the wrong order."], "caution": "Some of these results are doubtful; see the notes after them.", "values": {"sites": {"Hg": {"Vzz_1e21_V_per_m2": -3.24, "asymmetry": 0.13, "Vzz_axis": "at 30° to its shortest bond (to Se)", "isotope": "201Hg", "quadrupole_coupling_size_MHz": 30.3, "highest_NQR_line_MHz": 15.2}, "Mn": {"Vzz_1e21_V_per_m2": 0.2, "asymmetry": 0.73, "isotope": "55Mn", "quadrupole_coupling_size_MHz": 1.6, "highest_NQR_line_MHz": 0.442}, "Ta": {"Vzz_1e21_V_per_m2": -11.8, "asymmetry": 0.1, "isotope": "181Ta", "quadrupole_coupling_size_MHz": 904, "highest_NQR_line_MHz": 193}, "Se1": {"Vzz_1e21_V_per_m2": 2.46, "asymmetry": 0.64}, "Se2": {"Vzz_1e21_V_per_m2": 5.11, "asymmetry": 0.36}}}, "structure": {"cell": {"a": 6.255, "b": 10.833, "c": 8.805, "beta": 104.94}, "sites": [["Hg", "4g", 0, 0.1779, 0], ["Mn", "2c", 0, 0, 0.5], ["Ta", "4h", 0, 0.3334, 0.5], ["Se", "4i", 0.275, 0, 0.3175], ["Se", "8j", 0.2355, 0.1698, 0.6815]], "relaxed_in": "r²SCAN+rVV10", "starting_structure": "a calculated one from the Alexandria database"}, "ground_state": {"method": "r²SCAN+rVV10", "program": "dft", "energy_above_hull_meV_per_atom": 106, "magnetic_order": "antiferromagnetic"}, "notes_on_the_results": {"notes": ["At Mn, Ta, Se1 and Se2, a coarser mesh of k-points may change the gradient by up to a quarter, or by 0.04 × 10²¹ V/m² where it is small.", "The remaining notes are on the crystal's structure and ground state.", "The crystal's strongest bonds, judged by their lengths, formed layers before its relaxation, and now form a three-dimensional network.", "The ground state's bands, in r²SCAN+rVV10, touch or overlap only slightly, and that functional can close a real gap."]}, "run_times": {"this_property": ["r²SCAN+rVV10 single point with electric field gradients (22 atoms, 320 k-points, spin-polarised): 5.5 min on 16 vCPUs (Intel Xeon).", "r²SCAN+rVV10 single point with electric field gradients on a coarser k-mesh as a check (22 atoms, 144 k-points, spin-polarised): 5.5 min on 16 vCPUs (Intel Xeon).", "Together these used 2.9 vCPU-hours."]}}